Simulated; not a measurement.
{"formula": "C12H34Gd2N2O26P4", "space_group": "P-1", "property": "Mössbauer parameters", "of": {"nucleus": "155Gd"}, "method": {"name": "r²SCAN+rVV10", "program": "dft", "known_error": "In our tests its isomer shifts missed 17 measured ones by 0.02 mm/s on average, of a range of 0.7."}, "notes": ["The parameters are for atoms at rest. Velocities are for the γ ray of 86.5 keV. The coupling is eQVzz, for the ground level's tabulated quadrupole moment Q of +1270 mb (Stone, IAEA, INDC(NDS)-0833, 2021).", "The isomer shift is against a source in SmPd₃, from the density at the nucleus by a straight line that is fitted to the measured shifts of 17 sites. Thirteen of those sites are in closely related silicides, and none is in an oxide. In our tests on three metals, Vzz was 0.4 to 1.6 times the measured one.", "Spin–orbit coupling is left out, which can move the gradients at and beside Gd. In our tests it moved some heavy elements' by next to nothing, and Bi's in Bi₂Se₃ by over half.", "The gradients are those of the magnetic state, whose order, uneven filling of the orbitals or slight distortion can give a site a gradient or an asymmetry that the structure's symmetry forbids.", "The remaining notes are on the crystal's structure and ground state.", "The gap in r²SCAN+rVV10 is typically 20 to 30% too narrow, by our tests.", "r²SCAN+rVV10 can choose the wrong magnetic order, or give one to a crystal that really has none."], "caution": "The crystal's structure or ground state is in some doubt; see the notes after the results.", "values": {"sites": {"Gd": {"isomer_shift_mm_per_s": 0.58, "quadrupole_coupling_mm_per_s": 4.74, "Vzz_1e21_V_per_m2": 10.8, "asymmetry": 0.45, "Vzz_axis": "at 77° to its shortest bond (to O)"}}}, "structure": {"cell": {"a": 9.333, "b": 9.57, "c": 9.572, "alpha": 106.84, "beta": 98.37, "gamma": 110.51}, "sites": [["N", "2i", 0.2397, 0.3311, 0.1878], ["H", "2i", 0.0462, 0.1092, 0.1244], ["H", "2i", 0.1074, 0.235, 0.9597], ["H", "2i", 0.1586, 0.1876, 0.3132], ["H", "2i", 0.1714, 0.3897, 0.2341], ["H", "2i", 0.2536, 0.896, 0.909], ["H", "2i", 0.2347, 0.6581, 0.8137], ["H", "2i", 0.3132, 0.2864, 0.9859], ["H", "2i", 0.3267, 0.4714, 0.4896], ["H", "2i", 0.3507, 0.07, 0.6637], ["H", "2i", 0.3831, 0.7929, 0.7979], ["H", "2i", 0.4255, 0.8245, 0.5588], ["H", "2i", 0.4003, 0.3217, 0.4553], ["H", "2i", 0.4352, 0.8229, 0.3951], ["H", "2i", 0.4356, 0.5515, 0.2845], ["H", "2i", 0.473, 0.7202, 0.1254], ["H", "2i", 0.4843, 0.3838, 0.2375], ["H", "2i", 0.494, 0.043, 0.7483], ["Gd", "2i", 0.0891, 0.7257, 0.3176], ["C", "2i", 0.0313, 0.4433, 0.4525], ["C", "2i", 0.0825, 0.0417, 0.5587], ["C", "2i", 0.1681, 0.1689, 0.1976], ["C", "2i", 0.226, 0.3248, 0.0283], ["C", "2i", 0.406, 0.432, 0.2879], ["C", "2i", 0.4184, 0.4387, 0.4493], ["P", "2i", 0.2433, 0.5154, 0.0118], ["P", "2i", 0.2624, 0.0304, 0.1493], ["O", "2i", 0.03, 0.327, 0.4873], ["O", "2i", 0.081, 0.48, 0.3474], ["O", "2i", 0.1063, 0.1582, 0.6734], ["O", "2i", 0.1523, 0.4733, 0.8506], ["O", "2i", 0.1586, 0.8878, 0.1798], ["O", "2i", 0.1815, 0.9833, 0.5269], ["O", "2i", 0.1882, 0.5962, 0.1382], ["O", "2i", 0.2401, 0.9937, 0.9753], ["O", "2i", 0.2704, 0.7585, 0.7951], ["O", "2i", 0.3614, 0.7891, 0.4553], ["O", "2i", 0.4227, 0.6204, 0.0304], ["O", "2i", 0.4361, 0.1043, 0.2378], ["O", "2i", 0.4629, 0.1248, 0.7279]], "relaxed_in": "r²SCAN+rVV10", "starting_structure": "a measured one from the Crystallography Open Database"}, "ground_state": {"method": "r²SCAN+rVV10", "program": "dft", "energy_above_hull_meV_per_atom": 134, "magnetic_order": "ferromagnetic", "kind_of_order_is_decided_in_this_method": false}, "notes_on_the_results": {"notes": ["No hyperfine field is given, since in our tests at Eu and Gd its contact part was 3 to 8 times the whole measured field.", "The remaining notes are on the crystal's structure and ground state.", "The magnetic order is undecided, since the lowest states are too close to rank with confidence."]}, "run_times": {"this_property": ["r²SCAN+rVV10 single point with electric field gradients (80 atoms, 4×4×4 k-mesh, spin-polarised): 3.7 min on 16 vCPUs (AMD EPYC)."]}}